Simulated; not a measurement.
{"formula": "Sr3UO6", "space_group": "P2_1/c", "property": "refractive index and optical absorption", "method": {"name": "r²SCAN with spin–orbit coupling, by independent particles, with the shift that would give HSE06's gap without the coupling, and without excitons, local fields or phonons", "program": "dft", "known_error": "In our tests it missed 15 measured gaps of compounds of Tl, Pb or Bi by 0.4 eV on average, mostly too low, and eight refractive indices were 4% too high."}, "notes": ["Each transition is smeared by 0.1 eV, which limits how well an onset is placed.", "The remaining notes are on the crystal's structure and ground state.", "A real form can lie above another if it is made at high pressure or temperature. DFT can also misrank two forms, as r²SCAN puts rutile above anatase, and hcp Co above bcc.", "Where empty 5f levels set the gap, that in r²SCAN can be far narrower than a hybrid functional's, and we haven't tested it against measurement.", "With spin–orbit coupling a gap in r²SCAN is usually too narrow, so it needn't be nearer the real one than the gap without."], "caution": "Some of these results are doubtful; see the notes after them.", "structure": {"cell": {"a": 6.007, "b": 6.238, "c": 10.477, "beta": 124.59}, "sites": [["Sr", "2a", 0, 0, 0], ["Sr", "4e", 0.2288, 0.0508, 0.744], ["U", "2d", 0.5, 0, 0.5], ["O", "4e", 0.1671, 0.1768, 0.4487], ["O", "4e", 0.2505, 0.7264, 0.4243], ["O", "4e", 0.3935, 0.061, 0.2749]], "relaxed_in": "r²SCAN", "starting_structure": "a measured one from the Crystallography Open Database"}, "values": {"refractive_index_at_long_wavelengths": 1.89, "electronic_permittivity": 3.57, "refractive_index_at_589_nm": 1.93, "refractive_index_at_589_nm_by_polarisation": {"at 19° from c": 1.91, "along b": 1.93, "at 15° from a": 1.94}, "birefringence_at_long_wavelengths": 0.024, "birefringence_at_589_nm": 0.025, "abbe_number": 35, "onset_of_direct_absorption_at_1_per_μm_eV": 4.01, "onset_above_band_gap_eV": 0.18, "onset_of_direct_absorption_at_10_per_μm_eV": 5.45, "direct_absorption_at_589_nm_per_μm": 0, "efficiency_of_an_ideal_solar_cell_0.5_μm_thick_by_direct_absorption_percent": 0.0}, "ground_state": {"method": "r²SCAN", "program": "dft", "energy_above_hull_meV_per_atom": 6, "magnetic_order": "none"}, "notes_on_the_results": {"notes": ["Every transition is moved up by 1.67 eV, which without the coupling would make the least direct gap 4.17 eV, as in HSE06. The coupling narrows r²SCAN's least direct gap by 0.30 eV, to 2.20 eV, which the shift makes 3.87 eV. It narrows r²SCAN's band gap by 0.31 eV, and the same change turns the 4.13 eV in HSE06 into 3.83 eV.", "Some polarisation reaches 1 per μm at 3.98 eV, and at 4.14 eV all of them do, a spread of 0.16 eV. The first polarisation lies at 9° from a and the last at 50° from c, 84° apart.", "Up to 11 eV, the mean ε₂, smoothed, has peaks of 3.1 at 5.8 eV, 2.3 at 7.0 eV, 4.9 at 8.0 eV and 4.4 at 9.2 eV.", "Without the coupling, by the same functional and shift, absorption would reach 1 per μm at 4.93 eV, which is 0.80 eV above its band gap of 4.13 eV; the spread between polarisations would be 0.68 eV; the index at 589 nm would be 1.93; the Abbe number would be 35.4; a film's efficiency would be 0.0%.", "With an empty 5f shell, the real absorption can begin far under HSE06's gap. UO₃'s begins about 1 eV under it (Wei et al., Chem. Sci. 16, 6744, 2025), and uranyl salts absorb from 2.5 eV (Skrodzki et al., Sci. Rep. 8, 11629, 2018), though our HSE06 gives UO₂F₂ a gap of 5.0 eV. r²SCAN misplaces the f levels of uranium, so the transitions from or to them are unreliable.", "The remaining notes are on the crystal's structure and ground state.", "The crystal lies 6 meV per atom above another structure of this formula, one built by analogy with a form of Ca₃UO₆, in space group R-3."]}, "run_times": {"this_property": ["r²SCAN single point (20 atoms, 36 k-points): 15 s on 4 vCPUs (AMD EPYC).", "HSE06 single point with band energies (20 atoms, 36 k-points, bands at 6 k-points): 2.8 min on 16 vCPUs (AMD EPYC).", "r²SCAN+SOC single point with band energies (20 atoms, 36 k-points, with a search for the band edges over many further k-points): 4.6 min on 16 vCPUs (AMD EPYC).", "r²SCAN+SOC single point with independent-particle optics (20 atoms, 96 k-points, 768-point k-mesh for the optics, 242 empty bands): 65 min on 32 vCPUs (AMD EPYC).", "r²SCAN single point with independent-particle optics (20 atoms, 96 k-points, 768-point k-mesh for the optics, 121 empty bands): 2.9 min on 16 vCPUs (AMD EPYC).", "r²SCAN single point with independent-particle optics (20 atoms, 60 k-points, 121 empty bands): 11 min on 4 vCPUs (AMD EPYC).", "Together these used 38 vCPU-hours."]}}